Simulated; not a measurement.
{"series": "Adatoms on Cu(111) with Sn in a quarter of its top layer", "what_changes": "the adatom", "about": "These values are gathered from the members' own records, and the series may have further members that aren't given here. A pair of members is compared in the methods that have both. The methods disagree on it if two put it in opposite orders, each by more than any stated margin, and it's otherwise too close to tell if one is within that margin. Signs are counted likewise. A percentage is null where the mean size is within the margin. Agreement between methods doesn't show that they're right.", "quantities": [{"quantity": "barrier for hopping, in the easiest direction, in eV", "methods_and_checks": ["Plane-wave PAW in the DFT code. Sites and paths were searched on a learned potential that was corrected to each member's first method, and were converged in every semilocal one, while any hybrid's values are single points. A barrier for hopping is the highest saddle on the lowest route that was found from the adatom's lowest site to a copy of it, less that site's energy. On flat faces, mostly of metals, r²SCAN+rVV10's barriers have a median error of 26% against 87 measurements, which misses our mark of 20%. No strained, capped, alloyed or partly covered metal was among them."], "members": [{"member": "Co", "r²SCAN+rVV10": 0.477, "PBEsol": 0.458, "RPBE": 0.407}, {"member": "Cu", "r²SCAN+rVV10": 0.407, "PBEsol": 0.425, "RPBE": 0.337}, {"member": "Mo", "note": "Its own record lists a doubt.", "r²SCAN+rVV10": 0.318, "PBEsol": 0.442, "RPBE": 0.269}, {"member": "Ru", "note": "Its own record lists a doubt.", "r²SCAN+rVV10": 0.492, "PBEsol": 0.552, "RPBE": 0.416}, {"member": "W", "note": "Its own record lists a doubt, and the adatom is only metastable on the surface. A rearranged structure has an adsorption energy of -5.17 eV in r²SCAN+rVV10.", "r²SCAN+rVV10": 0.493, "PBEsol": 0.626, "RPBE": 0.459}], "agreement": {"margin": 0.02, "all methods": {"on_each_member's_sign": {"agree": 5, "disagree": 0}, "on_each_pair's_order": {"agree": 5, "disagree": 0, "too_close_to_tell": 5}}, "PBEsol against r²SCAN+rVV10": {"on_each_member's_sign": {"agree": 5, "disagree": 0}, "on_each_pair's_order": {"agree": 5, "disagree": 0, "too_close_to_tell": 5}, "mean_difference": 0.0632, "mean_absolute_difference_as_percent_of_the_mean_size": 16.2, "mean_absolute_difference_in_changes_between_members_as_percent_of_their_mean_size": 94.3}, "RPBE against r²SCAN+rVV10": {"on_each_member's_sign": {"agree": 5, "disagree": 0}, "on_each_pair's_order": {"agree": 7, "disagree": 0, "too_close_to_tell": 3}, "mean_difference": -0.0598, "mean_absolute_difference_as_percent_of_the_mean_size": 13.7, "mean_absolute_difference_in_changes_between_members_as_percent_of_their_mean_size": 24.1}}}, {"quantity": "adsorption energy, in eV", "methods_and_checks": ["Plane-wave PAW in the DFT code. Sites and paths were searched on a learned potential that was corrected to each member's first method, and were converged in every semilocal one, while any hybrid's values are single points. An adsorption energy is from the clean slab and the free atom, and is negative where the atom binds. Against 26 measured adsorption energies of metal atoms, nearly all on metals, r²SCAN+rVV10's median error is 26% (0.53 eV; always guessing the measured median gives 15%), and it binds too strongly in 21. That misses our mark of 10%."], "members": [{"member": "Co", "r²SCAN+rVV10": -3.27, "PBEsol": -3.56, "RPBE": -2.502}, {"member": "Cu", "r²SCAN+rVV10": -3.149, "PBEsol": -3.101, "RPBE": -2.25}, {"member": "Mo", "note": "Its own record lists a doubt.", "r²SCAN+rVV10": -2.712, "PBEsol": -3.33, "RPBE": -2.247}, {"member": "Ru", "note": "Its own record lists a doubt.", "r²SCAN+rVV10": -3.911, "PBEsol": -4.717, "RPBE": -3.299}, {"member": "W", "note": "Its own record lists a doubt, and the adatom is only metastable on the surface. A rearranged structure has an adsorption energy of -5.17 eV in r²SCAN+rVV10.", "r²SCAN+rVV10": -3.63, "PBEsol": -4.376, "RPBE": -3.139}], "agreement": {"margin": 0.02, "all methods": {"on_each_member's_sign": {"agree": 5, "disagree": 0}, "on_each_pair's_order": {"agree": 9, "disagree": 1}}, "PBEsol against r²SCAN+rVV10": {"on_each_member's_sign": {"agree": 5, "disagree": 0}, "on_each_pair's_order": {"agree": 9, "disagree": 1}, "mean_difference": -0.482, "mean_absolute_difference_as_percent_of_the_mean_size": 15.0, "mean_absolute_difference_in_changes_between_members_as_percent_of_their_mean_size": 75.2}, "RPBE against r²SCAN+rVV10": {"on_each_member's_sign": {"agree": 5, "disagree": 0}, "on_each_pair's_order": {"agree": 9, "disagree": 0, "too_close_to_tell": 1}, "mean_difference": 0.647, "mean_absolute_difference_as_percent_of_the_mean_size": 19.4, "mean_absolute_difference_in_changes_between_members_as_percent_of_their_mean_size": 39.8}}}, {"quantity": "barrier for exchange with a surface atom, in eV", "methods_and_checks": ["Plane-wave PAW in the DFT code. Sites and paths were searched on a learned potential that was corrected to each member's first method, and were converged in every semilocal one, while any hybrid's values are single points. In an exchange the adatom takes a surface atom's place, and that atom becomes the adatom. On flat faces, mostly of metals, r²SCAN+rVV10's barriers have a median error of 26% against 87 measurements, which misses our mark of 20%. No strained, capped, alloyed or partly covered metal was among them."], "members": [{"member": "Cu", "r²SCAN+rVV10": 0.983, "PBEsol": 0.981, "RPBE": 0.82}, {"member": "Ru", "note": "Its own record lists a doubt.", "r²SCAN+rVV10": 1.038, "PBEsol": 1.056, "RPBE": 0.854}, {"member": "W", "note": "Its own record lists a doubt, and the adatom is only metastable on the surface. A rearranged structure has an adsorption energy of -5.17 eV in r²SCAN+rVV10.", "r²SCAN+rVV10": 0.969, "PBEsol": 1.016, "RPBE": 0.811}], "agreement": {"margin": 0.02, "all methods": {"on_each_member's_sign": {"agree": 3, "disagree": 0}, "on_each_pair's_order": {"agree": 2, "disagree": 0, "too_close_to_tell": 1}}, "PBEsol against r²SCAN+rVV10": {"on_each_member's_sign": {"agree": 3, "disagree": 0}, "on_each_pair's_order": {"agree": 2, "disagree": 0, "too_close_to_tell": 1}, "mean_difference": 0.021, "mean_absolute_difference_as_percent_of_the_mean_size": 2.2, "mean_absolute_difference_in_changes_between_members_as_percent_of_their_mean_size": 71.0}, "RPBE against r²SCAN+rVV10": {"on_each_member's_sign": {"agree": 3, "disagree": 0}, "on_each_pair's_order": {"agree": 2, "disagree": 0, "too_close_to_tell": 1}, "mean_difference": -0.168, "mean_absolute_difference_as_percent_of_the_mean_size": 16.9, "mean_absolute_difference_in_changes_between_members_as_percent_of_their_mean_size": 37.7}}}]}